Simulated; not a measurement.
{"formula": "MnVI4", "space_group": "P2/m", "property": "Bader charges", "method": {"name": "r²SCAN+U+rVV10 (U = 1.7 eV on Mn and 1 eV on V), with Bader's analysis of the density", "program": "our DFT code", "known_error": "In our tests on over 100 crystals, our DFT code's and VASP's mean charges of an element differed by 0.01 e in the median, and by about 0.3 e at most, in perchlorates, where our DFT code's match a calculation with all the electrons."}, "notes": ["A Bader charge is not an oxidation state: in a salt it's usually smaller, and in an alloy it also counts how the atoms share the space.", "Our own script averages the atoms' charges, and gives any maximum of the density on a bond between two like atoms of a non-metal or metalloid to those atoms.", "The values leave out spin–orbit coupling.", "The remaining notes are on the crystal's structure and ground state.", "In our tests on five chlorides and bromides, the gap in r²SCAN with a U was up to 1.5 eV too narrow.", "r²SCAN+U+rVV10 can choose the wrong magnetic order, or give one to a crystal that really has none."], "caution": "The crystal's structure or ground state is in some doubt; see the notes after the results.", "values": {"mean_charges_e": {"Mn": 1.21, "V": 1.22, "I": -0.61}, "mean_basin_volumes_Å3": {"Mn": 13.5, "V": 13.4, "I": 43.1}}, "structure": {"cell": {"a": 7.118, "b": 4.121, "c": 6.8, "beta": 89.97}, "sites": [["Mn", "1a", 0, 0, 0], ["V", "1e", 0.5, 0.5, 0], ["I", "2m", 0.3376, 0, 0.2393], ["I", "2n", 0.1709, 0.5, 0.7562]], "relaxed_in": "r²SCAN+U+rVV10 (U = 1.7 eV on Mn and 1 eV on V)", "starting_structure": "a calculated one from the Alexandria database"}, "ground_state": {"method": "r²SCAN+U+rVV10", "program": "our DFT code", "energy_above_hull_meV_per_atom": 0, "magnetic_order": "antiferromagnetic"}, "notes_on_the_results": {"notes": ["The remaining notes are on the crystal's structure and ground state.", "In its magnetic order, a distortion shifts atoms by up to 0.01 Å, which is averaged out in the structure that is given."]}, "run_times": {"this_property": ["Our DFT code, r²SCAN+U+rVV10 single point with Bader charges (12 atoms, 90 k-points, spin-polarised): 2.1 min on 16 vCPUs (Intel Xeon)."]}}